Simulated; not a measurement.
{"formula": "C14H8Br2O2", "space_group": "P2_12_12", "property": "electric field gradients and quadrupole couplings", "method": {"name": "r²SCAN+rVV10", "program": "dft", "known_error": "In our tests on 74 crystals, 83 quadrupole couplings of various elements lay typically 10% from the measured ones, and within 25% four times in five, though small ones can be far off."}, "notes": ["The gradients are for atoms at rest. Vzz is the tensor's principal value of largest size. A coupling is the size of eQVzz/h, for the isotope's tabulated quadrupole moment Q (Stone, IAEA, INDC(NDS)-0833, 2021). A site's number counts its element's sites in the structure's order.", "Our tests had no ²H. Where water or a CH₃, NH₃ or NH₄ group turns, a measured coupling is an average, and can be far smaller.", "The remaining notes are on the crystal's structure and ground state.", "In a crystal of molecules, the gap in r²SCAN+rVV10 was typically 35 to 45% narrower than by G₀W₀ in our tests."], "values": {"sites": {"C1": {"Vzz_1e21_V_per_m2": 3.39, "asymmetry": 0.05}, "C2": {"Vzz_1e21_V_per_m2": 4.72, "asymmetry": 0.12}, "C3": {"Vzz_1e21_V_per_m2": 2.74, "asymmetry": 0.31}, "C4": {"Vzz_1e21_V_per_m2": 2.11, "asymmetry": 0.51}, "C5": {"Vzz_1e21_V_per_m2": 2.57, "asymmetry": 0.28}, "C6": {"Vzz_1e21_V_per_m2": -3.79, "asymmetry": 0.39}, "C7": {"Vzz_1e21_V_per_m2": 3.68, "asymmetry": 0.09}, "H1": {"Vzz_1e21_V_per_m2": 2.83, "asymmetry": 0.07, "isotope": "2H", "quadrupole_coupling_size_MHz": 0.195, "highest_NQR_line_MHz": 0.15}, "H2": {"Vzz_1e21_V_per_m2": 2.85, "asymmetry": 0.07, "isotope": "2H", "quadrupole_coupling_size_MHz": 0.197, "highest_NQR_line_MHz": 0.151}, "H3": {"Vzz_1e21_V_per_m2": 2.86, "asymmetry": 0.04, "isotope": "2H", "quadrupole_coupling_size_MHz": 0.198, "highest_NQR_line_MHz": 0.15}, "H4": {"Vzz_1e21_V_per_m2": 2.9, "asymmetry": 0.08, "isotope": "2H", "quadrupole_coupling_size_MHz": 0.2, "highest_NQR_line_MHz": 0.154}, "O": {"Vzz_1e21_V_per_m2": -17.6, "asymmetry": 0.28, "isotope": "17O", "quadrupole_coupling_size_MHz": 10.9, "highest_NQR_line_MHz": 3.22}, "Br": {"Vzz_1e21_V_per_m2": 72.5, "asymmetry": 0.1, "Vzz_axis": "towards a neighbouring C", "isotope": "79Br", "quadrupole_coupling_size_MHz": 541, "highest_NQR_line_MHz": 271}}}, "structure": {"cell": {"a": 5.82, "b": 26.163, "c": 3.833}, "sites": [["C", "4c", 0.006, 0.12, 0.4877], ["C", "4c", 0.0504, 0.9728, 0.4033], ["C", "4c", 0.0713, 0.6033, 0.187], ["C", "4c", 0.087, 0.0701, 0.5357], ["C", "4c", 0.1349, 0.1615, 0.5971], ["C", "4c", 0.1536, 0.6523, 0.2451], ["C", "4c", 0.2028, 0.5622, 0.2964], ["H", "4c", 0.0905, 0.4033, 0.056], ["H", "4c", 0.0733, 0.2001, 0.5582], ["H", "4c", 0.1581, 0.8739, 0.3606], ["H", "4c", 0.1412, 0.5239, 0.2484], ["O", "4c", 0.2338, 0.9674, 0.2523], ["Br", "4c", 0.0303, 0.2917, 0.0995]], "relaxed_in": "r²SCAN+rVV10", "starting_structure": "a measured one from the Crystallography Open Database"}, "ground_state": {"method": "r²SCAN+rVV10", "program": "dft", "energy_above_hull_meV_per_atom": 268, "magnetic_order": "none"}, "notes_on_the_results": {"notes": ["Among the atoms of Br, Vzz lies along 4 different directions.", "By Löwdin's projections, Br's p orbital along the axis of Vzz holds 1.21 electrons, and the two across it 1.94 each on average. These counts move charge from anions to cations, so they compare only between sites with like neighbours, and to about 0.03 electron. In our tests such counts followed large changes of a gradient, but not always those of about 10%.", "The remaining notes are on the crystal's structure and ground state.", "Its volume ends 7% smaller than in the measured structure from which it began. The calculation leaves out thermal and zero-point expansion."]}, "run_times": {"this_property": ["r²SCAN+rVV10 single point with electric field gradients (52 atoms, 70 k-points): 74 s on 16 vCPUs (Intel Xeon).", "r²SCAN+rVV10 single point (52 atoms, 70 k-points): 24 s on 16 vCPUs (AMD EPYC).", "Together these used 26 vCPU-minutes."]}}